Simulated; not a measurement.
{"formula": "La2Ir4As3P", "space_group": "P-4m2", "property": "Bader charges", "method": {"name": "r²SCAN, with Bader's analysis of the density", "program": "our DFT code", "known_error": "In our tests on over 100 crystals, our DFT code's and VASP's mean charges of an element differed by 0.01 e in the median, and by about 0.3 e at most, in perchlorates, where our DFT code's match a calculation with all the electrons."}, "notes": ["Sites are numbered by element in the order of the structure's list, and are given only where an element's atoms differ by 0.05 e or more.", "A Bader charge is not an oxidation state: in a salt it's usually smaller, and in an alloy it also counts how the atoms share the space.", "Our own script averages the atoms' charges, and gives any maximum of the density on a bond between two like atoms of a non-metal or metalloid to those atoms.", "Electrons between the atoms, as in an electride, count as an atom's unless the density has a maximum there.", "The values leave out spin–orbit coupling."], "values": {"mean_charges_e": {"La": 1.61, "Ir": -0.68, "As": -0.09, "P": -0.22}, "charges_of_unlike_sites_e": {"Ir1": -0.59, "Ir2": -0.59, "Ir3": -0.77, "As1": 0.01, "As2": -0.14}, "mean_basin_volumes_Å3": {"La": 19.9, "Ir": 20.0, "As": 16.2, "P": 14.7}}, "structure": {"cell": {"a": 4.295, "c": 9.916}, "sites": [["La", "2g", 0, 0.5, 0.2586], ["Ir", "1a", 0, 0, 0], ["Ir", "1b", 0.5, 0.5, 0], ["Ir", "2g", 0, 0.5, 0.6085], ["As", "1c", 0.5, 0.5, 0.5], ["As", "2g", 0, 0.5, 0.8596], ["P", "1d", 0, 0, 0.5]], "relaxed_in": "r²SCAN", "starting_structure": "a calculated one from the Alexandria database"}, "ground_state": {"method": "r²SCAN", "program": "our DFT code", "energy_above_hull_meV_per_atom": 15, "magnetic_order": "none"}, "run_times": {"this_property": ["Our DFT code, r²SCAN single point with Bader charges (10 atoms, 486 k-points): 51 s on 4 vCPUs (AMD EPYC)."]}}